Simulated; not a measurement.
{"formula": "Ce3Tl", "space_group": "Pm-3m", "property": "core-level shift in X-ray photoemission", "of": {"line": "Ce 3d", "reference": "α-cerium, in space group 225"}, "method": {"name": "r²SCAN without spin–orbit coupling, with a core electron lifted to the Fermi level on one atom in a supercell of 32 atoms, and the valence electrons relaxed (ΔSCF). Our own script subtracts the reference crystal's result", "program": "VASP 6.6.1", "known_error": "We have set no line of Ce against a measurement, and it may miss by more than other elements' did. Our only tests on magnets were ten lines of Fe, Co, Ni, NiO, Co₃Sn₂S₂, CuBi₂O₄ and VN (to which r²SCAN gives moments), of which divalent Cu's lay 1.5 eV below the measured one, and the others from 0.7 below to 0.4 above, while in ionic oxides without moments most lines were about 1 eV too high."}, "notes": ["The f states of Ce are treated as ordinary bands, without spin–orbit coupling or a correction for their correlation. If they lie at the Fermi level, both the hole's screening and the energy, which is counted from there, are less sure than usual.", "A real line of Ce is often split, since a hole can change the filling of the f shell or couple to it, and this gives only one energy for it. The shell needn't screen the hole here as it does in the reference, which can itself shift the line by 1 eV or more. In our tests, a second code's shift was 0.7 eV lower than VASP's for La in LaN, and 1.2 for Ce in CeO₂.", "A positive shift is a higher binding energy than the reference's. The initial-state part is from the level's depth in the ground state, and the screening part is positive where the hole is screened less well than in the reference. Satellites, vibrations and surfaces are left out.", "The level's depth is from the crystal's own cell, and the screening part from two runs of the supercell with the same settings, with the hole and without. There the hole's atom is a species of its own, and the others may have softer PAW files.", "The reference was calculated at its structure as relaxed in r²SCAN.", "The remaining notes are on the crystal's structure and ground state.", "r²SCAN leaves the 4f electron of trivalent Ce at the Fermi level, which can make an insulator a metal. A partly filled 4f shell has several states in r²SCAN, and a calculation can end in one that is up to 0.1 eV per atom above the lowest.", "r²SCAN can give a metal moments that are too large, or that the real one lacks, and can choose the wrong order."], "caution": "Some of these results are doubtful; see the notes after them.", "values": {"binding_energy_shift_eV": null, "counted_from": "the Fermi level", "reference_counted_from": "the Fermi level"}, "structure": {"cell": {"a": 4.906}, "sites": [["Ce", "3c", 0, 0.5, 0.5], ["Tl", "1a", 0, 0, 0]], "relaxed_in": "r²SCAN", "starting_structure": "a measured one from the Crystallography Open Database"}, "ground_state": {"method": "r²SCAN", "program": "our DFT code", "energy_above_hull_meV_per_atom": 0, "magnetic_order": "ferromagnetic", "kind_of_order_is_decided_in_this_method": false}, "notes_on_the_results": {"notes": ["With the hole, its atom's moment went from 1.4 to −2.8 μB, which is more than an electron that screens it could do. The electrons have probably ended in another spin state, so these numbers aren't counted as this crystal's values.", "Only the shift is given, since we have no measured line of the reference to set a scale.", "These are the figures that aren't counted. Ce: 2.72 eV lower than in α-cerium: −1.18 from the level's depth in the ground state, and −1.54 from the screening of the hole.", "The spins were started in the crystal's ferromagnetic order. The reference, α-cerium, is calculated with no moments allowed, so any shift includes what the moments themselves do. The calculated moment on Ce, if it is real, would split the line into a multiplet. That is left out, since the level is averaged over both spins, so a spectrum's tallest peak may lie elsewhere.", "The remaining notes are on the crystal's structure and ground state.", "Its volume ends 6% smaller than in the measured structure from which it began, which is beyond the usual error.", "The magnetic order is undecided, since the states that were compared may fill their orbitals differently."]}, "run_times": {"this_property": ["VASP, r²SCAN ground state with its core levels, 2 runs: 33 s (1 atom, 20×20×20 k-mesh) and 2.1 min (4 atoms, 2,048 k-points, spin-polarised) on 16 vCPUs.", "VASP, r²SCAN ΔSCF core-level binding energy from a ground state and a core-hole run, 2 runs: 26 min (27 atoms, 4×4×4 k-mesh) and 5.8 h (32 atoms, 32 k-points, spin-polarised) on 16 vCPUs.", "Together these used 101 vCPU-hours.", "Its runs, timed or not, include those on its reference."]}}